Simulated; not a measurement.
{"material": "amorphous SiO₂/largely crystalline HfO₂ with an oxide layer of 50% Mo and 50% Tm", "family": "dipole layers between amorphous silica and largely crystalline hafnia", "design": {"dopant": "Mo", "codopant": "Tm", "share": 50}, "added_cations_1e14_per_cm2": {"Mo": 3.63, "Tm": 3.63}, "method": "Learned potentials made this structure. NEP89 quenched the two films, and PET-MAD relaxed them, and then, with every mass set to 25 u, melted the middle of the stack at 5000 K, held it at 3200 K for 4.5 ps, cooled it to 1400 K in 9 ps and then to 100 K, and relaxed it. r²SCAN in our DFT code at 500 eV (PAW, Γ point, dipole correction) then relaxed it for up to 12 steps, towards 0.12 eV/Å. Atoms tagged 0 stayed where the potentials put them, and those tagged 2 moved as one body. The undoped stacks' and crystalline oxides' values were calculated beforehand in our DFT code, with the same PAW files. A threshold shift is the vacuum step of a blank, which is the same stack with a layer of HfO₂, less this stack's. The learned potential is poor for open 4f shells, so it melted Lu in place of Tm, and only the DFT relaxation tells the two apart. There Tm is trivalent, with its 4f electrons held in the core, so their levels are left out of the gap.", "check_against_measurements": "This method missed its check: for six elements, differences between mean shifts were 0.32 V off, where 0.25 was allowed and predicting no change gives 0.44. That supports a large change's direction, and not its size. The other quantities are unchecked. No measured shift was compared for Mo. No measured shift was compared for Tm.", "limits": "There is no silicon channel, gate metal or fixed charge, and the layer was put at the interface by hand. The potentials have no explicit long-range electrostatics. PET-MAD's energies favour large dipoles more than r²SCAN's do, so it probably exaggerates differences between layers. The slab's free faces can set its gap. The melt's height is fixed by an assumed volume for each oxide, which the added thickness mostly repeats.", "note": "This is one small glass. Its step scatters from glass to glass by 0.6 to 1.2 V, depending on the layer, so only the mean of many is a prediction. A state's shares are as our DFT code divides it among the atoms, and another division would give other shares.", "caution": "Some of these results are doubtful; see the notes after them.", "zero_of_the_shifts": "The blank only adds HfO₂ to HfO₂, which should shift nothing, yet its vacuum step lies 0.26 ± 0.05 V from that of the stack with no layer, for an unknown cause. So the zero of these shifts is unsure by about that much, and those from the blank were mostly more negative than the measured ones. This layer's mean shift is negative from the blank and positive from the stack with no layer, so the calculation doesn't show which way it moves a threshold.", "threshold_shift_of_all_cells_V": {"mean": -0.023, "standard_error": 0.073, "cells": 126, "mean_from_the_stack_with_no_layer": 0.239}, "r2SCAN": {"vacuum_step_hafnia_less_silica_eV": -1.126, "slab_gap_eV": 2.848, "highest_filled_state_shares": {"Si": 0.0, "O": 0.96, "Hf": 0.04, "Tm": 0.0, "Mo": 0.0}, "lowest_empty_state_shares": {"Si": 0.01, "O": 0.41, "Hf": 0.02, "Tm": 0.0, "Mo": 0.55}, "threshold_shift_V": -0.353, "largest_force_left_eV_per_angstrom": 0.12, "dopants": {"Mo": {"effective_coordination_number": 3.91, "oxygen_bond_angstrom": 1.768, "share_of_its_oxygens_on_Si": 0.19, "share_of_its_oxygens_on_Hf": 0.5}, "Tm": {"effective_coordination_number": 5.77, "oxygen_bond_angstrom": 2.227, "share_of_its_oxygens_on_Si": 0.53, "share_of_its_oxygens_on_Hf": 0.37}}, "Si_O_Si_bridges": 41, "oxygens_on_one_Si": 14, "O_O_bonds": 0}, "structure_from_the_learned_potentials": {"cell_angstrom": [10.5, 10.5, 30.0], "elements": "Si O Si O O O O O O Si O O Si O O O Si O O O Si O O O Si O O O O O Si O Si Si Si Si Si Si O O O O O Si Si O O O Si O O Si O Si Si O O Si O Si O O O O Si O O O O O Si O O Hf O O O O O O O O Hf Hf O Hf O O Hf O O O O O O O O O Hf Hf Hf Hf Hf Hf Hf O Hf O O O O O Hf Hf Hf Hf O O O Hf O O O Hf O O O Hf O O O O O Hf Hf O O O O Hf O Hf O O O O O O O Tm O O O O O O O Tm Tm O O O Mo O O O Mo Mo Tm Mo", "tags": "00101001100001000111111100000101000011100011011011010110011001000110111021122122111211212121211222121211122111121121221122221122221212211212122111111111111111111111111111", "positions_angstrom": [[4.132, 8.754, 5.946], [2.688, 8.373, 5.245], [0.16, 8.853, 16.234], [7.721, 10.191, 6.308], [6.703, 9.72, 11.238], [3.812, 10.216, 6.554], [1.936, 1.716, 6.065], [4.027, 3.128, 10.144], [4.441, 0.031, 12.743], [5.612, 3.394, 6.658], [0.353, 2.418, 8.155], [10.269, 0.332, 6.661], [8.254, 7.881, 8.482], [9.348, 2.664, 10.334], [8.756, 3.938, 7.917], [3.432, 5.638, 8.365], [9.342, 2.672, 8.748], [2.162, 1.602, 10.859], [1.35, 6.159, 9.873], [6.631, 3.453, 10.69], [4.5, 6.556, 11.139], [5.184, 5.448, 10.172], [8.265, 3.353, 12.686], [0.133, 8.013, 17.597], [0.407, 1.832, 6.616], [3.043, 1.366, 8.334], [9.001, 9.326, 8.465], [4.945, 4.82, 6.235], [0.233, 7.231, 5.566], [1.979, 4.224, 11.686], [9.237, 6.753, 6.004], [3.541, 7.5, 10.135], [8.638, 3.799, 6.29], [2.546, 6.866, 8.99], [3.883, 5.871, 6.81], [1.753, 7.31, 6.092], [1.021, 5.57, 11.37], [6.7, 3.098, 12.282], [6.449, 1.496, 12.289], [9.83, 2.774, 5.789], [2.514, 5.866, 5.914], [5.71, 3.415, 8.262], [10.029, 4.888, 11.394], [1.838, 2.652, 12.064], [7.04, 8.724, 6.088], [1.512, 0.11, 13.754], [4.676, 0.632, 10.293], [8.46, 1.379, 8.27], [5.39, 3.91, 9.774], [0.242, 2.512, 12.558], [4.424, 7.41, 6.834], [7.13, 8.165, 11.354], [5.634, 8.903, 5.284], [0.572, 4.013, 16.777], [9.564, 3.394, 11.752], [9.16, 6.843, 7.627], [8.917, 5.226, 5.577], [3.465, 1.643, 9.869], [7.915, 7.586, 10.048], [3.354, 1.25, 6.766], [6.888, 8.104, 7.61], [1.086, 6.658, 12.503], [7.098, 3.296, 5.993], [4.581, 2.198, 6.254], [8.854, 0.055, 7.42], [8.167, 1.231, 17.623], [5.7, 3.846, 13.249], [1.863, 7.658, 7.711], [5.756, 7.43, 11.651], [3.797, 6.067, 12.497], [5.584, 0.335, 11.612], [8.114, 7.74, 5.342], [9.124, 1.55, 24.701], [3.465, 10.314, 20.499], [7.794, 4.996, 21.137], [6.315, 1.548, 24.751], [9.125, 5.052, 24.699], [5.462, 10.401, 20.309], [1.385, 3.299, 22.94], [3.88, 8.548, 24.702], [5.939, 5.148, 17.871], [8.19, 8.634, 21.102], [7.917, 5.323, 17.336], [10.419, 10.297, 24.328], [5.15, 5.306, 20.675], [2.287, 3.239, 19.92], [3.875, 1.555, 24.697], [8.008, 3.851, 18.856], [7.752, 1.549, 23.228], [4.832, 7.571, 16.977], [3.916, 6.798, 22.742], [5.893, 1.337, 15.978], [9.13, 8.55, 24.702], [4.143, 3.545, 16.146], [2.374, 1.759, 18.315], [3.872, 5.052, 24.703], [6.314, 5.048, 24.753], [3.91, 3.306, 22.742], [4.194, 2.038, 17.347], [5.169, 6.799, 24.328], [7.106, 0.622, 19.473], [2.503, 5.05, 23.226], [5.98, 4.024, 19.499], [8.708, 6.754, 20.558], [3.671, 6.59, 20.645], [6.635, 3.299, 22.939], [10.422, 6.799, 24.324], [10.166, 5.246, 20.037], [2.667, 6.689, 18.832], [7.807, 1.875, 20.922], [1.289, 10.286, 19.874], [9.161, 3.298, 22.745], [0.671, 6.434, 18.653], [9.135, 3.505, 20.52], [7.752, 5.049, 23.228], [0.437, 0.952, 18.415], [9.164, 10.298, 22.744], [1.065, 5.05, 24.75], [8.195, 6.74, 18.665], [10.132, 9.581, 20.87], [1.064, 1.548, 24.755], [6.321, 8.55, 24.754], [6.638, 10.298, 22.936], [5.164, 3.299, 24.326], [5.852, 2.026, 18.669], [2.874, 8.511, 21.141], [6.64, 6.8, 22.942], [5.172, 10.297, 24.326], [1.388, 10.3, 22.94], [3.914, 10.296, 22.745], [0.315, 2.546, 19.862], [9.164, 6.8, 22.742], [3.995, 3.651, 18.864], [2.507, 8.55, 23.228], [2.501, 1.55, 23.229], [2.812, 1.653, 21.067], [8.752, 1.326, 14.855], [1.391, 6.801, 22.934], [9.272, 0.088, 19.459], [10.415, 3.298, 24.328], [1.668, 4.52, 17.918], [7.756, 8.549, 23.229], [1.071, 8.548, 24.751], [0.032, 7.728, 20.265], [6.719, 9.521, 18.02], [6.426, 8.86, 14.813], [2.437, 4.975, 21.022], [7.684, 6.486, 15.502], [8.042, 7.924, 12.74], [3.813, 4.216, 14.011], [3.82, 9.94, 18.352], [3.215, 1.027, 15.713], [5.182, 7.728, 19.703], [3.199, 5.837, 15.253], [7.659, 3.618, 16.087], [2.78, 2.365, 13.353], [1.046, 3.757, 15.264], [0.404, 1.721, 14.949], [2.442, 7.237, 13.947], [10.472, 2.514, 17.078], [10.005, 5.239, 17.086], [0.429, 10.451, 16.581], [5.161, 8.712, 18.242], [1.045, 8.153, 15.158], [3.548, 9.036, 14.62], [9.099, 8.917, 15.525], [3.217, 0.165, 14.153], [7.584, 1.854, 16.092], [3.795, 5.441, 17.211], [7.843, 8.004, 14.602]]}, "structure_after_r2SCAN": {"cell_angstrom": [10.5, 10.5, 30.0], "elements": "Si O Si O O O O O O Si O O Si O O O Si O O O Si O O O Si O O O O O Si O Si Si Si Si Si Si O O O O O Si Si O O O Si O O Si O Si Si O O Si O Si O O O O Si O O O O O Si O O Hf O O O O O O O O Hf Hf O Hf O O Hf O O O O O O O O O Hf Hf Hf Hf Hf Hf Hf O Hf O O O O O Hf Hf Hf Hf O O O Hf O O O Hf O O O Hf O O O O O Hf Hf O O O O Hf O Hf O O O O O O O Tm O O O O O O O Tm Tm O O O Mo O O O Mo Mo Tm Mo", "tags": "00101001100001000111111100000101000011100011011011010110011001000110111021122122111211212121211222121211122111121121221122221122221212211212122111111111111111111111111111", "positions_angstrom": [[4.132, 8.754, 5.946], [2.688, 8.373, 5.245], [0.232, 9.045, 15.951], [7.721, 10.191, 6.308], [6.791, 9.808, 11.063], [3.812, 10.216, 6.554], [1.936, 1.716, 6.065], [4.0, 3.239, 10.102], [4.545, -0.05, 12.595], [5.612, 3.394, 6.658], [0.353, 2.418, 8.155], [10.269, 0.332, 6.661], [8.254, 7.881, 8.482], [9.318, 2.675, 10.329], [8.756, 3.938, 7.917], [3.432, 5.638, 8.365], [9.342, 2.672, 8.748], [2.166, 1.652, 10.754], [1.329, 6.189, 9.829], [6.628, 3.457, 10.646], [4.566, 6.636, 11.063], [5.28, 5.53, 10.112], [8.248, 3.453, 12.661], [0.418, 8.19, 17.286], [0.407, 1.832, 6.616], [3.043, 1.366, 8.334], [9.001, 9.326, 8.465], [4.945, 4.82, 6.235], [0.233, 7.231, 5.566], [1.992, 4.294, 11.613], [9.237, 6.753, 6.004], [3.567, 7.545, 10.076], [8.638, 3.799, 6.29], [2.546, 6.866, 8.99], [3.883, 5.871, 6.81], [1.753, 7.31, 6.092], [1.003, 5.617, 11.32], [6.689, 3.151, 12.244], [6.515, 1.531, 12.288], [9.83, 2.774, 5.789], [2.514, 5.866, 5.914], [5.71, 3.415, 8.262], [10.023, 4.924, 11.34], [1.848, 2.715, 11.931], [7.04, 8.724, 6.088], [1.697, 0.11, 13.512], [4.774, 0.789, 10.228], [8.46, 1.379, 8.27], [5.401, 3.97, 9.75], [0.265, 2.577, 12.467], [4.424, 7.41, 6.834], [7.179, 8.254, 11.284], [5.634, 8.903, 5.284], [0.864, 4.192, 16.454], [9.539, 3.446, 11.719], [9.16, 6.843, 7.627], [8.917, 5.226, 5.577], [3.506, 1.726, 9.825], [7.936, 7.558, 10.03], [3.354, 1.25, 6.766], [6.888, 8.104, 7.61], [1.077, 6.716, 12.428], [7.098, 3.296, 5.993], [4.581, 2.198, 6.254], [8.854, 0.055, 7.42], [8.398, 1.442, 17.296], [5.621, 3.89, 13.132], [1.863, 7.658, 7.711], [5.784, 7.556, 11.603], [3.819, 6.149, 12.389], [5.684, 0.403, 11.516], [8.114, 7.74, 5.342], [9.283, 1.745, 24.317], [3.621, 10.51, 20.101], [7.942, 5.169, 20.734], [6.474, 1.743, 24.368], [9.284, 5.248, 24.315], [5.635, 10.572, 19.891], [1.544, 3.494, 22.556], [4.04, 8.744, 24.318], [6.214, 5.291, 17.582], [8.362, 8.821, 20.714], [8.157, 5.43, 16.985], [10.578, 10.492, 23.944], [5.326, 5.486, 20.311], [2.504, 3.448, 19.578], [4.034, 1.75, 24.313], [8.27, 3.993, 18.499], [7.912, 1.745, 22.844], [5.108, 7.715, 16.718], [4.075, 6.993, 22.359], [6.094, 1.477, 15.66], [9.29, 8.746, 24.318], [4.33, 3.749, 15.904], [2.602, 1.907, 18.031], [4.031, 5.248, 24.319], [6.473, 5.243, 24.369], [4.069, 3.501, 22.358], [4.416, 2.219, 17.049], [5.328, 6.994, 23.944], [7.313, 0.79, 19.112], [2.663, 5.246, 22.842], [6.242, 4.183, 19.218], [8.88, 6.94, 20.173], [3.884, 6.796, 20.29], [6.794, 3.495, 22.555], [10.581, 6.994, 23.94], [10.362, 5.422, 19.738], [2.871, 6.874, 18.5], [7.976, 2.075, 20.563], [1.474, 10.452, 19.534], [9.32, 3.493, 22.361], [0.875, 6.595, 18.335], [9.357, 3.682, 20.174], [7.911, 5.245, 22.844], [0.643, 1.146, 18.098], [9.323, 10.493, 22.36], [1.225, 5.245, 24.366], [8.506, 6.894, 18.258], [10.325, 9.752, 20.525], [1.224, 1.744, 24.372], [6.48, 8.746, 24.37], [6.798, 10.494, 22.552], [5.324, 3.495, 23.942], [6.092, 2.21, 18.329], [3.052, 8.713, 20.764], [6.799, 6.996, 22.558], [5.331, 10.493, 23.942], [1.548, 10.495, 22.556], [4.074, 10.491, 22.361], [0.516, 2.728, 19.514], [9.324, 6.996, 22.358], [4.241, 3.8, 18.579], [2.667, 8.746, 22.844], [2.66, 1.745, 22.845], [2.979, 1.835, 20.715], [8.998, 1.414, 14.564], [1.55, 6.996, 22.55], [9.48, 0.272, 19.127], [10.574, 3.493, 23.944], [1.9, 4.658, 17.661], [7.916, 8.745, 22.845], [1.231, 8.743, 24.367], [0.207, 7.903, 19.913], [6.955, 9.703, 17.682], [6.473, 9.023, 14.646], [2.615, 5.188, 20.659], [7.775, 6.635, 15.247], [8.145, 8.098, 12.623], [3.691, 4.352, 13.877], [3.998, 10.077, 17.978], [3.306, 1.24, 15.478], [5.423, 7.932, 19.424], [3.219, 6.057, 15.122], [7.909, 3.755, 15.714], [2.786, 2.402, 13.2], [1.406, 3.928, 14.959], [0.701, 1.829, 14.691], [2.493, 7.425, 13.767], [10.744, 2.7, 16.729], [10.278, 5.403, 16.725], [0.605, 10.622, 16.273], [5.393, 8.905, 17.95], [0.907, 8.358, 14.723], [3.627, 9.141, 14.675], [9.096, 9.14, 15.489], [3.363, 0.21, 14.015], [7.801, 1.989, 15.744], [4.06, 5.653, 16.983], [7.924, 8.214, 14.469]]}, "notes_on_the_results": {"known_limit": "Where our DFT code holds a lanthanide's 4f shell in the core, it uses pslibrary's PAW files with an added f projector. That projector was set by agreement with VASP, so a repeat in VASP isn't wholly independent. "}, "run_times": ["melt and quench of 2 cells with the learned potential PET-MAD, 64 runs (170 atoms): 2,460 to 6,256 s each on 4 vCPUs (AMD EPYC, Intel Xeon).", "r²SCAN relaxation in our DFT code, 127 runs (170 atoms): 142 to 1,276 s each on 16 vCPUs (AMD EPYC, Intel Xeon).", "HSE06 single point in our DFT code, 4 runs (170 atoms): 620 to 1,234 s each on 16 vCPUs (AMD EPYC, Intel Xeon)."]}